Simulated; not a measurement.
{"material": "amorphous SiO₂/largely crystalline HfO₂ with an oxide layer of Rb, at 10.9×10¹⁴ cations/cm²", "family": "thinner and thicker dipole layers between amorphous silica and largely crystalline hafnia", "design": {"dopant": "Rb", "codopant": null, "share": 50, "cations": 12}, "added_cations_1e14_per_cm2": {"Rb": 10.88}, "method": "Learned potentials made this structure. NEP89 quenched the two films, and PET-MAD relaxed them, and then, with every mass set to 25 u, melted the middle of the stack at 5000 K, held it at 3200 K for 4.5 ps, cooled it to 1400 K in 9 ps and then to 100 K, and relaxed it. r²SCAN at 500 eV (PAW, Γ point, dipole correction) then relaxed it for up to 12 steps, towards 0.12 eV/Å. Atoms tagged 0 stayed where the potentials put them, and those tagged 2 moved as one body. The undoped stacks' and crystalline oxides' values were calculated beforehand in the DFT code, with the same PAW files. A threshold shift is the vacuum step of a blank, which is the same stack with a layer of HfO₂, less this stack's. The blank's layer has as many cations as this one. What HSE06 adds to the blank is taken from a blank with eight. No cell was tested for whether bonds still join the silica to the hafnia.", "check_against_measurements": "At this dose the method failed its check. With La, Al and Y, mean shifts from the blank were 0.37 V off, where predicting no shift gives 0.29, though the three came out in the measured order. From the stack with no layer, which wasn't the check's zero, they were 0.20 V off. The measured values were interpolated or scaled from other doses, and the other elements and quantities are unchecked at this one. No measured shift was compared for Rb.", "limits": "There is no silicon channel, gate metal or fixed charge, and the layer was put at the interface by hand. The potentials have no explicit long-range electrostatics. PET-MAD's energies favour large dipoles more than r²SCAN's do, so it probably exaggerates differences between layers. The slab's free faces can set its gap. The melt's height is fixed by an assumed volume for each oxide, which the added thickness mostly repeats.", "note": "This is one small glass. Its step scatters from glass to glass by 0.6 to 1.2 V, depending on the layer, so only the mean of many is a prediction. A state's shares are as the DFT code divides it among the atoms, and another division would give other shares.", "zero_of_the_shifts": "The blank only adds HfO₂ to HfO₂, which should shift nothing, yet its vacuum step lies 0.41 ± 0.05 V from that of the stack with no layer, for an unknown cause. So the zero of these shifts is unsure by about that much, and those from the blank were mostly more negative than the measured ones.", "threshold_shift_of_all_cells_V": {"mean": -2.973, "standard_error": 0.124, "cells": 98, "mean_from_the_stack_with_no_layer": -2.576}, "r2SCAN": {"vacuum_step_hafnia_less_silica_eV": 0.654, "slab_gap_eV": 2.459, "highest_filled_state_shares": {"O": 0.92, "Si": 0.0, "Hf": 0.02, "Rb": 0.06}, "lowest_empty_state_shares": {"O": 0.48, "Si": 0.09, "Hf": 0.01, "Rb": 0.42}, "threshold_shift_V": -2.311, "largest_force_left_eV_per_angstrom": 0.282, "dopants": {"Rb": {"effective_coordination_number": 4.79, "oxygen_bond_angstrom": 2.863, "share_of_its_oxygens_on_Si": 0.53, "share_of_its_oxygens_on_Hf": 0.47}}, "Si_O_Si_bridges": 48, "oxygens_on_one_Si": 2, "O_O_bonds": 0}, "structure_from_the_learned_potentials": {"cell_angstrom": [10.5, 10.5, 31.0], "elements": "O O O O O O O O Si O Si O O O Si O Si O O Si O Si O O Si Si Si O O O Si O O O Si O Si O O O Si O O O O O O O O Si Si Si Si O Si O O O O Si O O Si O Si O Si O O O Si Si Hf O O Hf Hf O O O O Hf O O O O O Hf O Hf O O O O Hf O O Hf O Hf O Hf O O O O O O Hf O O O O Hf Hf Hf O Hf O O Hf O O O Hf O Hf O O O Hf Hf O O Hf O Hf O O O Hf O Hf O Rb Rb O Rb O Rb Rb Rb Rb O O Rb Rb Rb Rb Rb O O", "tags": "001010101101101100101000000111100101010101101000101000101111001110101011212122221212212111121121211212122211222212112122112122122122112111121211111111111111111111", "positions_angstrom": [[5.346, 7.885, 5.643], [6.791, 5.822, 6.044], [9.561, 10.135, 12.716], [0.037, 2.566, 6.859], [6.404, 6.12, 12.369], [3.437, 4.273, 8.278], [8.853, 5.193, 12.416], [1.665, 0.792, 5.891], [3.748, 8.717, 11.511], [6.68, 1.03, 10.553], [1.586, 2.216, 6.653], [7.295, 5.025, 10.129], [0.685, 9.217, 10.784], [2.336, 8.826, 7.389], [7.333, 10.341, 9.573], [1.707, 3.36, 10.056], [7.77, 0.373, 6.492], [4.191, 5.452, 6.019], [6.03, 7.237, 14.76], [1.474, 7.513, 7.866], [4.966, 1.768, 12.426], [8.383, 5.905, 6.313], [7.542, 0.557, 8.087], [5.347, 9.317, 7.839], [9.937, 8.491, 6.103], [5.214, 8.133, 8.954], [2.143, 9.734, 6.028], [1.382, 5.862, 11.636], [7.402, 8.708, 12.974], [4.104, 8.009, 10.082], [10.055, 10.274, 11.144], [5.153, 6.782, 8.039], [8.458, 3.424, 8.178], [2.357, 1.973, 12.124], [2.932, 2.97, 9.093], [3.687, 10.316, 11.296], [5.375, 6.476, 6.442], [4.858, 8.271, 12.603], [8.534, 5.994, 7.938], [2.383, 8.034, 11.994], [9.028, 3.075, 6.68], [7.307, 0.952, 13.135], [9.853, 4.794, 9.962], [8.937, 9.77, 6.193], [9.987, 7.058, 11.303], [9.098, 7.178, 5.566], [3.725, 9.862, 5.587], [1.899, 6.135, 7.086], [8.799, 10.08, 10.162], [8.52, 4.809, 9.049], [6.24, 7.58, 13.242], [2.922, 4.879, 6.847], [5.168, 9.394, 6.211], [10.449, 7.977, 7.558], [8.14, 10.085, 13.57], [0.84, 8.941, 5.324], [6.534, 8.867, 9.758], [0.118, 1.307, 10.951], [8.337, 10.006, 15.132], [1.017, 2.591, 11.322], [6.382, 10.398, 5.778], [2.355, 1.893, 8.039], [1.04, 7.546, 10.969], [4.023, 2.251, 10.058], [6.551, 1.798, 11.984], [8.192, 1.866, 5.984], [3.732, 1.42, 11.447], [2.261, 3.598, 6.055], [1.621, 7.222, 9.442], [8.988, 4.465, 5.829], [10.3, 5.314, 11.476], [7.403, 4.948, 11.769], [3.945, 2.354, 25.251], [1.894, 6.041, 19.654], [2.656, 4.107, 25.621], [3.056, 5.159, 18.157], [1.279, 4.106, 24.151], [0.157, 9.356, 23.854], [7.937, 5.849, 23.66], [7.931, 9.351, 23.66], [5.472, 2.327, 20.703], [3.942, 9.354, 25.252], [4.112, 7.186, 21.828], [5.41, 5.855, 23.853], [5.096, 7.604, 25.672], [7.024, 4.223, 21.963], [2.683, 9.354, 23.668], [5.376, 7.58, 20.444], [1.788, 4.008, 22.044], [3.277, 1.97, 17.612], [9.809, 5.509, 20.68], [7.901, 7.602, 25.612], [2.882, 1.99, 19.791], [1.475, 7.541, 22.005], [1.278, 7.607, 24.153], [6.57, 0.514, 22.045], [2.65, 0.604, 25.622], [2.416, 9.492, 21.507], [9.164, 7.97, 21.158], [3.947, 5.854, 25.249], [3.923, 0.482, 21.756], [6.53, 4.105, 24.146], [6.631, 9.331, 19.954], [10.342, 7.606, 25.676], [5.098, 4.104, 25.673], [2.653, 7.607, 25.624], [1.392, 0.592, 22.075], [4.164, 2.386, 15.894], [9.19, 9.354, 25.244], [2.687, 5.858, 23.667], [0.16, 2.356, 23.855], [5.406, 9.356, 23.856], [6.95, 6.068, 19.961], [9.192, 2.355, 25.244], [5.117, 0.293, 20.123], [3.355, 2.47, 21.59], [5.093, 0.605, 25.675], [5.751, 4.338, 19.846], [7.9, 0.607, 25.609], [10.34, 0.605, 25.673], [0.25, 7.358, 19.988], [6.779, 7.674, 22.039], [7.903, 4.107, 25.622], [9.99, 7.469, 18.223], [6.523, 0.606, 24.143], [7.934, 2.363, 23.66], [7.986, 9.54, 21.501], [0.162, 5.857, 23.86], [10.344, 4.103, 25.675], [8.762, 0.767, 20.818], [1.277, 0.606, 24.151], [9.192, 5.853, 25.246], [7.541, 3.198, 19.541], [3.036, 6.135, 16.554], [6.526, 7.606, 24.143], [4.168, 4.395, 21.162], [2.688, 5.809, 21.573], [4.006, 9.097, 20.064], [4.629, 6.238, 19.159], [2.685, 2.352, 23.669], [8.172, 6.047, 21.546], [5.407, 2.356, 23.855], [7.446, 2.269, 21.361], [1.914, 3.598, 17.667], [5.496, 4.647, 15.607], [4.436, 0.042, 14.819], [6.897, 3.4, 12.089], [2.838, 8.705, 17.67], [2.054, 0.673, 16.866], [3.004, 6.211, 13.994], [9.857, 7.532, 14.112], [10.239, 10.342, 18.006], [9.631, 4.736, 18.093], [0.269, 3.705, 12.177], [4.721, 3.84, 18.218], [4.035, 5.345, 10.778], [7.326, 8.136, 17.253], [0.248, 2.578, 20.386], [6.872, 1.797, 17.017], [1.366, 2.48, 14.926], [4.847, 0.652, 18.215], [1.207, 9.139, 19.931]]}, "structure_after_r2SCAN": {"cell_angstrom": [10.5, 10.5, 31.0], "elements": "O O O O O O O O Si O Si O O O Si O Si O O Si O Si O O Si Si Si O O O Si O O O Si O Si O O O Si O O O O O O O O Si Si Si Si O Si O O O O Si O O Si O Si O Si O O O Si Si Hf O O Hf Hf O O O O Hf O O O O O Hf O Hf O O O O Hf O O Hf O Hf O Hf O O O O O O Hf O O O O Hf Hf Hf O Hf O O Hf O O O Hf O Hf O O O Hf Hf O O Hf O Hf O O O Hf O Hf O Rb Rb O Rb O Rb Rb Rb Rb O O Rb Rb Rb Rb Rb O O", "tags": "001010101101101100101000000111100101010101101000101000101111001110101011212122221212212111121121211212122211222212112122112122122122112111121211111111111111111111", "positions_angstrom": [[5.346, 7.885, 5.643], [6.791, 5.822, 6.044], [9.553, 10.016, 12.672], [0.037, 2.566, 6.859], [6.356, 5.992, 12.329], [3.437, 4.273, 8.278], [8.846, 5.177, 12.392], [1.665, 0.792, 5.891], [3.737, 8.738, 11.456], [6.643, 0.974, 10.518], [1.586, 2.216, 6.653], [7.281, 4.958, 10.112], [0.698, 9.211, 10.703], [2.336, 8.826, 7.389], [7.335, 10.312, 9.561], [1.677, 3.342, 10.021], [7.77, 0.373, 6.492], [4.191, 5.452, 6.019], [5.732, 7.087, 14.653], [1.474, 7.513, 7.866], [4.99, 1.801, 12.414], [8.383, 5.905, 6.313], [7.542, 0.557, 8.087], [5.347, 9.317, 7.839], [9.937, 8.491, 6.103], [5.214, 8.133, 8.954], [2.143, 9.734, 6.028], [1.4, 5.858, 11.577], [7.42, 8.494, 13.006], [4.039, 8.065, 10.001], [10.061, 10.236, 11.127], [5.153, 6.782, 8.039], [8.458, 3.424, 8.178], [2.369, 2.015, 12.11], [2.932, 2.97, 9.093], [3.684, 10.339, 11.288], [5.375, 6.476, 6.442], [4.908, 8.226, 12.434], [8.534, 5.994, 7.938], [2.383, 8.062, 11.977], [9.028, 3.075, 6.68], [7.294, 0.768, 13.077], [9.852, 4.819, 9.948], [8.937, 9.77, 6.193], [9.999, 7.064, 11.328], [9.098, 7.178, 5.566], [3.725, 9.862, 5.587], [1.899, 6.135, 7.086], [8.81, 10.084, 10.127], [8.52, 4.809, 9.049], [6.178, 7.446, 13.189], [2.922, 4.879, 6.847], [5.168, 9.394, 6.211], [10.449, 7.977, 7.558], [8.142, 9.896, 13.528], [0.84, 8.941, 5.324], [6.547, 8.828, 9.74], [0.113, 1.29, 11.022], [8.376, 9.876, 15.082], [1.016, 2.6, 11.319], [6.382, 10.398, 5.778], [2.355, 1.893, 8.039], [1.04, 7.545, 10.971], [4.022, 2.266, 10.061], [6.576, 1.704, 11.974], [8.192, 1.866, 5.984], [3.745, 1.44, 11.467], [2.261, 3.598, 6.055], [1.619, 7.209, 9.43], [8.988, 4.465, 5.829], [10.298, 5.332, 11.473], [7.412, 4.865, 11.754], [3.311, 1.335, 24.823], [1.249, 5.01, 19.233], [2.022, 3.088, 25.193], [2.442, 4.194, 17.738], [0.645, 3.087, 23.723], [-0.477, 8.337, 23.426], [7.303, 4.83, 23.232], [7.298, 8.332, 23.232], [4.83, 1.327, 20.278], [3.308, 8.335, 24.824], [3.442, 6.283, 21.5], [4.776, 4.836, 23.425], [4.462, 6.585, 25.244], [6.408, 3.218, 21.514], [2.049, 8.335, 23.24], [4.722, 6.58, 20.116], [1.166, 3.03, 21.622], [2.636, 1.016, 17.258], [9.155, 4.503, 20.197], [7.267, 6.584, 25.184], [2.139, 1.168, 19.378], [0.801, 6.504, 21.559], [0.645, 6.588, 23.725], [5.921, -0.511, 21.602], [2.017, -0.415, 25.194], [1.783, 8.468, 21.096], [8.497, 6.968, 20.596], [3.313, 4.835, 24.821], [3.246, -0.494, 21.292], [5.896, 3.086, 23.718], [6.012, 8.298, 19.562], [9.708, 6.588, 25.248], [4.464, 3.086, 25.245], [2.019, 6.588, 25.196], [0.723, -0.455, 21.639], [3.575, 1.338, 15.539], [8.556, 8.335, 24.816], [2.053, 4.839, 23.239], [-0.474, 1.337, 23.427], [4.772, 8.337, 23.428], [6.304, 5.069, 19.531], [8.558, 1.336, 24.816], [4.525, -0.738, 19.757], [2.71, 1.51, 21.176], [4.459, -0.414, 25.247], [5.12, 3.331, 19.464], [7.266, -0.412, 25.181], [9.706, -0.414, 25.245], [-0.37, 6.334, 19.518], [6.172, 6.653, 21.625], [7.269, 3.088, 25.194], [9.528, 6.439, 17.665], [5.889, -0.413, 23.715], [7.3, 1.344, 23.232], [7.374, 8.529, 21.104], [-0.472, 4.838, 23.432], [9.71, 3.084, 25.247], [8.127, -0.239, 20.42], [0.643, -0.413, 23.723], [8.558, 4.834, 24.818], [6.913, 2.184, 19.124], [2.537, 5.223, 16.158], [5.892, 6.587, 23.715], [3.592, 3.402, 20.845], [2.09, 4.82, 21.15], [3.394, 8.092, 19.659], [3.911, 5.211, 18.916], [2.051, 1.333, 23.241], [7.546, 5.038, 21.108], [4.773, 1.337, 23.427], [6.8, 1.26, 20.942], [1.304, 2.668, 17.17], [4.706, 3.542, 15.052], [3.722, -1.044, 14.846], [7.004, 3.29, 12.08], [2.182, 7.725, 17.363], [1.44, -0.319, 16.52], [2.97, 6.033, 13.842], [9.614, 7.199, 14.805], [9.64, 9.617, 17.818], [9.077, 3.668, 17.601], [0.276, 3.728, 12.156], [4.096, 2.889, 17.801], [4.01, 5.389, 10.712], [6.801, 6.963, 17.228], [-0.451, 1.683, 20.098], [6.256, 0.847, 16.657], [0.623, 1.52, 14.619], [4.188, -0.309, 17.873], [0.601, 8.108, 19.5]]}, "run_times": ["melt and quench of 2 cells with the learned potential PET-MAD, 64 runs (162 atoms): 3,650 to 7,437 s each on 4 vCPUs (AMD EPYC).", "r²SCAN relaxation, 106 runs (162 atoms): 187 to 972 s each on 16 vCPUs (AMD EPYC, Intel Xeon).", "HSE06 single point, 4 runs (162 atoms): 448 to 1,031 s each on 16 vCPUs (AMD EPYC, Intel Xeon).", "r²SCAN relaxation (162 atoms): 435 s on 16 vCPUs (AMD EPYC)."]}